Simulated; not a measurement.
{"series": "Selective deposition: a molecule's loss from a layer of benzotriazole on each surface, by H₂O [water]", "what_changes": "the surface", "about": "These values are gathered from the members' own records, and the series may have further members that aren't given here. A pair of members is compared in the methods that have both. The methods disagree on it if two put it in opposite orders, each by more than any stated margin, and it's otherwise too close to tell if one is within that margin. Signs are counted likewise. A percentage is null where the mean size is within the margin. Agreement between methods doesn't show that they're right.", "quantities": [{"quantity": "the energy of the fastest reaction's top, from the reactants, in eV", "methods_and_checks": ["Each member is the first loss from one small, full layer, of a molecule from its better-held half (or of the nearest pairs, for a disulfide). A molecule's going back as it came is left out of the losses by heat. Which sorts were searched depends on what lies near those molecules, such as a proton of the face's, so a difference between members may be their packings' doing. A lower path, or another reaction altogether, may exist. Plane-wave PAW DFT on slabs in the DFT code. Learned potentials proposed the structures, r²SCAN+rVV10 converged them, and any other method is a single point on those. Energies have no zero-point terms. The fastest of the searched reactions is taken for each member, by transition-state theory at 250 °C and 10 Pa, so its sort can change along the series. No rate can exceed the gas's collisions with a site. A star marks what is bound to the surface, and an amorphous face is one small patch, whose sites may not be typical. A product can fall back until its by-product leaves, or until a further step uses it up, which is assumed to take a second. An H atom that splits off an arriving molecule on a metal is assumed not to return. This method's transition states missed our check against measurements: r²SCAN+rVV10 put 18 of 19, mostly of small molecules on silicon and metals, lower against the gas than experiments do, and was off by 0.38 eV on average (76% of their mean size, or 3.7 decades in a rate at 250 °C), and rev-vdW-DF2 by 0.30 eV (59%). A second check judged r²SCAN+rVV10's mean errors by pass marks that we fixed beforehand. Its measurements are mostly of small molecules, and its desorptions mostly of weakly bound ones, near 200 K. The 55 free-energy barriers to desorption from metals were 22% off, mostly too high, which passes, but is no better than guessing one value for all (rev-vdW-DF2 was 30% off, mostly too low, and misses). Without Au and Ag r²SCAN+rVV10's error is 32%, which would miss. The 31 on bare oxides and graphite were 18% off, which passes (rev-vdW-DF2 was 29% off, and misses). The 20 prefactors of desorption were 1.5 decades off, mostly too high, which only just passes, but is no better than guessing one value for all. The 16 free-energy barriers to a first reaction on metals were 26% off, mostly too low, which misses (rev-vdW-DF2 was 26% off, mostly too low, and misses). The 14 free-energy barriers to a layer's decomposition on metals were 51% off, mostly too high, which misses, and is no better than guessing one value for all (rev-vdW-DF2 was 50% off, and misses). The worst was four times too high, in a perfect layer that left its fragments no free site, and 3 more layers gave no value. The 10 chances that a precursor reacts at a collision were 4.2 decades off, too high in 8, which misses, and is no better than guessing one value for all (rev-vdW-DF2 was 4.0 decades off, too high in 8, and misses). About half of those references are our estimates from the dose that saturates a face, whereas the calculation is for its best site. The 12 chances that H₂ or CH₄ reacts at a collision with a metal were 1.6 decades off, too high in 12, which passes (rev-vdW-DF2 was 1.0 decades off, too high in 10, and passes). The 43 full layers' densities were 27% off, which misses. On metals the outcome was right for 42 of 43 molecules that react on heating, and 18 of 27 that leave whole, which misses. Another 5 of its slowest cases hadn't ended. No rate was checked for a precursor of Mo, Ru or Hf, on a native oxide, or for any precursor on a layer. These are calculated steps on ideal slabs, and no forecast of whether or where a film grows, even where the methods agree. A rule that we built on such steps called 22 of 50 published cases of selective deposition rightly (44%), where always saying “no selectivity” gets 25."], "members": [{"member": "amorphous HfO₂ with 6.7 OH per nm²", "note": "C₆H₄N₃* + H₂O → benzotriazole + OH*. In r²SCAN+rVV10 its products lie 1.00 eV above that top, which can matter more to its rate. The layer is crowded, in that its weakest molecule gains 0.4 eV less than a lone one in r²SCAN+rVV10. Any one molecule's loss can relieve that, so a fast loss may only thin the layer. ", "r²SCAN+rVV10": -0.79, "rev-vdW-DF2": -0.72, "optB88-vdW": -0.73, "HSE06-D3(BJ)": -0.7, "ωB97M-V": -0.63}, {"member": "amorphous SiO₂ with 4.1 OH per nm²", "note": "C₆H₄N₃* + H₂O → benzotriazole + OH*. A stretch of its way has no located saddle, and a higher one may lie there. The layer is crowded, in that its weakest molecule gains 0.4 eV less than a lone one in r²SCAN+rVV10. Any one molecule's loss can relieve that, so a fast loss may only thin the layer.", "r²SCAN+rVV10": -0.06, "rev-vdW-DF2": 0.02, "optB88-vdW": 0.04, "HSE06-D3(BJ)": 0.07, "ωB97M-V": 0.09}, {"member": "amorphous Si₃N₄ with 4.3 NH₂ and 4.3 NH per nm²", "note": "C₆H₄N₃* + H₂O → benzotriazole + OH*. One of its bonds parts where no saddle was located, so its saddle is that of another stage. The layer is crowded, in that its weakest molecule gains 0.5 eV less than a lone one in r²SCAN+rVV10. Any one molecule's loss can relieve that, so a fast loss may only thin the layer. ", "r²SCAN+rVV10": 1.11, "rev-vdW-DF2": 1.13, "optB88-vdW": 1.09, "HSE06-D3(BJ)": 1.26, "ωB97M-V": 1.12}, {"member": "bare Cu(111)", "note": "C₆H₄N₃* + H₂O → benzotriazole + OH*. In r²SCAN+rVV10 its products lie 1.27 eV above that top, which can matter more to its rate. Its cell is the wider one. The face has rearranged under the bound molecule, in that 1 of its Cu–N bonds parted. The binding includes that, and no barrier to it was searched for.", "r²SCAN+rVV10": -0.43, "rev-vdW-DF2": -0.27, "optB88-vdW": -0.29}], "agreement": {"margin": 0.03, "all methods": {"on_each_member's_sign": {"agree": 3, "disagree": 1}, "on_each_pair's_order": {"agree": 6, "disagree": 0}}, "rev-vdW-DF2 against r²SCAN+rVV10": {"on_each_member's_sign": {"agree": 3, "disagree": 0, "too_close_to_tell": 1}, "on_each_pair's_order": {"agree": 6, "disagree": 0}, "mean_difference": 0.0825, "mean_absolute_difference_as_percent_of_the_mean_size": 13.8, "mean_absolute_difference_in_changes_between_members_as_percent_of_their_mean_size": 7.1}, "optB88-vdW against r²SCAN+rVV10": {"on_each_member's_sign": {"agree": 3, "disagree": 1}, "on_each_pair's_order": {"agree": 6, "disagree": 0}, "mean_difference": 0.07, "mean_absolute_difference_as_percent_of_the_mean_size": 13.4, "mean_absolute_difference_in_changes_between_members_as_percent_of_their_mean_size": 8.6}, "HSE06-D3(BJ) against r²SCAN+rVV10": {"on_each_member's_sign": {"agree": 2, "disagree": 1}, "on_each_pair's_order": {"agree": 3, "disagree": 0}, "mean_difference": 0.123, "mean_absolute_difference_as_percent_of_the_mean_size": 18.9, "mean_absolute_difference_in_changes_between_members_as_percent_of_their_mean_size": 3.2}, "ωB97M-V against r²SCAN+rVV10": {"on_each_member's_sign": {"agree": 2, "disagree": 1}, "on_each_pair's_order": {"agree": 3, "disagree": 0}, "mean_difference": 0.107, "mean_absolute_difference_as_percent_of_the_mean_size": 16.3, "mean_absolute_difference_in_changes_between_members_as_percent_of_their_mean_size": 7.9}}}, {"quantity": "the fastest reaction's barrier from the bound molecule, in eV", "methods_and_checks": ["Each member is the first loss from one small, full layer, of a molecule from its better-held half (or of the nearest pairs, for a disulfide). A molecule's going back as it came is left out of the losses by heat. Which sorts were searched depends on what lies near those molecules, such as a proton of the face's, so a difference between members may be their packings' doing. A lower path, or another reaction altogether, may exist. Plane-wave PAW DFT on slabs in the DFT code. Learned potentials proposed the structures, r²SCAN+rVV10 converged them, and any other method is a single point on those. Energies have no zero-point terms. The fastest of the searched reactions is taken for each member, by transition-state theory at 250 °C and 10 Pa, so its sort can change along the series. No rate can exceed the gas's collisions with a site. A star marks what is bound to the surface, and an amorphous face is one small patch, whose sites may not be typical. A product can fall back until its by-product leaves, or until a further step uses it up, which is assumed to take a second. An H atom that splits off an arriving molecule on a metal is assumed not to return. This method's transition states missed our check against measurements: r²SCAN+rVV10 put 18 of 19, mostly of small molecules on silicon and metals, lower against the gas than experiments do, and was off by 0.38 eV on average (76% of their mean size, or 3.7 decades in a rate at 250 °C), and rev-vdW-DF2 by 0.30 eV (59%). A second check judged r²SCAN+rVV10's mean errors by pass marks that we fixed beforehand. Its measurements are mostly of small molecules, and its desorptions mostly of weakly bound ones, near 200 K. The 55 free-energy barriers to desorption from metals were 22% off, mostly too high, which passes, but is no better than guessing one value for all (rev-vdW-DF2 was 30% off, mostly too low, and misses). Without Au and Ag r²SCAN+rVV10's error is 32%, which would miss. The 31 on bare oxides and graphite were 18% off, which passes (rev-vdW-DF2 was 29% off, and misses). The 20 prefactors of desorption were 1.5 decades off, mostly too high, which only just passes, but is no better than guessing one value for all. The 16 free-energy barriers to a first reaction on metals were 26% off, mostly too low, which misses (rev-vdW-DF2 was 26% off, mostly too low, and misses). The 14 free-energy barriers to a layer's decomposition on metals were 51% off, mostly too high, which misses, and is no better than guessing one value for all (rev-vdW-DF2 was 50% off, and misses). The worst was four times too high, in a perfect layer that left its fragments no free site, and 3 more layers gave no value. The 10 chances that a precursor reacts at a collision were 4.2 decades off, too high in 8, which misses, and is no better than guessing one value for all (rev-vdW-DF2 was 4.0 decades off, too high in 8, and misses). About half of those references are our estimates from the dose that saturates a face, whereas the calculation is for its best site. The 12 chances that H₂ or CH₄ reacts at a collision with a metal were 1.6 decades off, too high in 12, which passes (rev-vdW-DF2 was 1.0 decades off, too high in 10, and passes). The 43 full layers' densities were 27% off, which misses. On metals the outcome was right for 42 of 43 molecules that react on heating, and 18 of 27 that leave whole, which misses. Another 5 of its slowest cases hadn't ended. No rate was checked for a precursor of Mo, Ru or Hf, on a native oxide, or for any precursor on a layer. These are calculated steps on ideal slabs, and no forecast of whether or where a film grows, even where the methods agree. A rule that we built on such steps called 22 of 50 published cases of selective deposition rightly (44%), where always saying “no selectivity” gets 25."], "members": [{"member": "amorphous HfO₂ with 6.7 OH per nm²", "note": "C₆H₄N₃* + H₂O → benzotriazole + OH*. In r²SCAN+rVV10 its products lie 1.00 eV above that top, which can matter more to its rate. The layer is crowded, in that its weakest molecule gains 0.4 eV less than a lone one in r²SCAN+rVV10. Any one molecule's loss can relieve that, so a fast loss may only thin the layer. ", "r²SCAN+rVV10": 0.29, "rev-vdW-DF2": 0.2, "optB88-vdW": 0.26, "HSE06-D3(BJ)": 0.26, "ωB97M-V": 0.44}, {"member": "amorphous SiO₂ with 4.1 OH per nm²", "note": "C₆H₄N₃* + H₂O → benzotriazole + OH*. A stretch of its way has no located saddle, and a higher one may lie there. The layer is crowded, in that its weakest molecule gains 0.4 eV less than a lone one in r²SCAN+rVV10. Any one molecule's loss can relieve that, so a fast loss may only thin the layer.", "r²SCAN+rVV10": 0.67, "rev-vdW-DF2": 0.67, "optB88-vdW": 0.73, "HSE06-D3(BJ)": 0.7, "ωB97M-V": 0.77}, {"member": "amorphous Si₃N₄ with 4.3 NH₂ and 4.3 NH per nm²", "note": "C₆H₄N₃* + H₂O → benzotriazole + OH*. One of its bonds parts where no saddle was located, so its saddle is that of another stage. The layer is crowded, in that its weakest molecule gains 0.5 eV less than a lone one in r²SCAN+rVV10. Any one molecule's loss can relieve that, so a fast loss may only thin the layer. ", "r²SCAN+rVV10": 1.76, "rev-vdW-DF2": 1.71, "optB88-vdW": 1.74, "HSE06-D3(BJ)": 1.82, "ωB97M-V": 1.72}, {"member": "bare Cu(111)", "note": "C₆H₄N₃* + H₂O → benzotriazole + OH*. In r²SCAN+rVV10 its products lie 1.27 eV above that top, which can matter more to its rate. Its cell is the wider one. The face has rearranged under the bound molecule, in that 1 of its Cu–N bonds parted. The binding includes that, and no barrier to it was searched for.", "r²SCAN+rVV10": 0.09, "rev-vdW-DF2": 0.07, "optB88-vdW": 0.08}], "agreement": {"margin": 0.03, "all methods": {"on_each_member's_sign": {"agree": 4, "disagree": 0}, "on_each_pair's_order": {"agree": 6, "disagree": 0}}, "rev-vdW-DF2 against r²SCAN+rVV10": {"on_each_member's_sign": {"agree": 4, "disagree": 0}, "on_each_pair's_order": {"agree": 6, "disagree": 0}, "mean_difference": -0.04, "mean_absolute_difference_as_percent_of_the_mean_size": 5.7, "mean_absolute_difference_in_changes_between_members_as_percent_of_their_mean_size": 5.6}, "optB88-vdW against r²SCAN+rVV10": {"on_each_member's_sign": {"agree": 4, "disagree": 0}, "on_each_pair's_order": {"agree": 6, "disagree": 0}, "mean_difference": 0.0, "mean_absolute_difference_as_percent_of_the_mean_size": 4.3, "mean_absolute_difference_in_changes_between_members_as_percent_of_their_mean_size": 5.2}, "HSE06-D3(BJ) against r²SCAN+rVV10": {"on_each_member's_sign": {"agree": 3, "disagree": 0}, "on_each_pair's_order": {"agree": 3, "disagree": 0}, "mean_difference": 0.02, "mean_absolute_difference_as_percent_of_the_mean_size": 4.4, "mean_absolute_difference_in_changes_between_members_as_percent_of_their_mean_size": 6.1}, "ωB97M-V against r²SCAN+rVV10": {"on_each_member's_sign": {"agree": 3, "disagree": 0}, "on_each_pair's_order": {"agree": 3, "disagree": 0}, "mean_difference": 0.07, "mean_absolute_difference_as_percent_of_the_mean_size": 10.7, "mean_absolute_difference_in_changes_between_members_as_percent_of_their_mean_size": 12.9}}}, {"quantity": "the fastest reaction's effective free-energy barrier G at 250 °C and 10 Pa, in eV, such that its rate for a site is (kT/h) exp(−G/kT)", "methods_and_checks": ["Each member is the first loss from one small, full layer, of a molecule from its better-held half (or of the nearest pairs, for a disulfide). A molecule's going back as it came is left out of the losses by heat. Which sorts were searched depends on what lies near those molecules, such as a proton of the face's, so a difference between members may be their packings' doing. A lower path, or another reaction altogether, may exist. Plane-wave PAW DFT on slabs in the DFT code. Learned potentials proposed the structures, r²SCAN+rVV10 converged them, and any other method is a single point on those. Energies have no zero-point terms. The fastest of the searched reactions is taken for each member, by transition-state theory at 250 °C and 10 Pa, so its sort can change along the series. No rate can exceed the gas's collisions with a site. A star marks what is bound to the surface, and an amorphous face is one small patch, whose sites may not be typical. A product can fall back until its by-product leaves, or until a further step uses it up, which is assumed to take a second. An H atom that splits off an arriving molecule on a metal is assumed not to return. This method's transition states missed our check against measurements: r²SCAN+rVV10 put 18 of 19, mostly of small molecules on silicon and metals, lower against the gas than experiments do, and was off by 0.38 eV on average (76% of their mean size, or 3.7 decades in a rate at 250 °C), and rev-vdW-DF2 by 0.30 eV (59%). A second check judged r²SCAN+rVV10's mean errors by pass marks that we fixed beforehand. Its measurements are mostly of small molecules, and its desorptions mostly of weakly bound ones, near 200 K. The 55 free-energy barriers to desorption from metals were 22% off, mostly too high, which passes, but is no better than guessing one value for all (rev-vdW-DF2 was 30% off, mostly too low, and misses). Without Au and Ag r²SCAN+rVV10's error is 32%, which would miss. The 31 on bare oxides and graphite were 18% off, which passes (rev-vdW-DF2 was 29% off, and misses). The 20 prefactors of desorption were 1.5 decades off, mostly too high, which only just passes, but is no better than guessing one value for all. The 16 free-energy barriers to a first reaction on metals were 26% off, mostly too low, which misses (rev-vdW-DF2 was 26% off, mostly too low, and misses). The 14 free-energy barriers to a layer's decomposition on metals were 51% off, mostly too high, which misses, and is no better than guessing one value for all (rev-vdW-DF2 was 50% off, and misses). The worst was four times too high, in a perfect layer that left its fragments no free site, and 3 more layers gave no value. The 10 chances that a precursor reacts at a collision were 4.2 decades off, too high in 8, which misses, and is no better than guessing one value for all (rev-vdW-DF2 was 4.0 decades off, too high in 8, and misses). About half of those references are our estimates from the dose that saturates a face, whereas the calculation is for its best site. The 12 chances that H₂ or CH₄ reacts at a collision with a metal were 1.6 decades off, too high in 12, which passes (rev-vdW-DF2 was 1.0 decades off, too high in 10, and passes). The 43 full layers' densities were 27% off, which misses. On metals the outcome was right for 42 of 43 molecules that react on heating, and 18 of 27 that leave whole, which misses. Another 5 of its slowest cases hadn't ended. No rate was checked for a precursor of Mo, Ru or Hf, on a native oxide, or for any precursor on a layer. These are calculated steps on ideal slabs, and no forecast of whether or where a film grows, even where the methods agree. A rule that we built on such steps called 22 of 50 published cases of selective deposition rightly (44%), where always saying “no selectivity” gets 25."], "members": [{"member": "amorphous HfO₂ with 6.7 OH per nm²", "note": "C₆H₄N₃* + H₂O → benzotriazole + OH*. In r²SCAN+rVV10 its products lie 1.00 eV above that top, which can matter more to its rate. In r²SCAN+rVV10 that rate is 10^4.2 s⁻¹. The layer is crowded, in that its weakest molecule gains 0.4 eV less than a lone one in r²SCAN+rVV10. Any one molecule's loss can relieve that, so a fast loss may only thin the layer. ", "r²SCAN+rVV10": 0.92, "rev-vdW-DF2": 0.89, "optB88-vdW": 1.04, "HSE06-D3(BJ)": 0.98, "ωB97M-V": 1.0}, {"member": "amorphous SiO₂ with 4.1 OH per nm²", "note": "C₆H₄N₃* + H₂O → benzotriazole + OH*. A stretch of its way has no located saddle, and a higher one may lie there. In r²SCAN+rVV10 that rate is 10^1.2 s⁻¹. The layer is crowded, in that its weakest molecule gains 0.4 eV less than a lone one in r²SCAN+rVV10. Any one molecule's loss can relieve that, so a fast loss may only thin the layer.", "r²SCAN+rVV10": 1.23, "rev-vdW-DF2": 1.31, "optB88-vdW": 1.33, "HSE06-D3(BJ)": 1.35, "ωB97M-V": 1.38}, {"member": "amorphous Si₃N₄ with 4.3 NH₂ and 4.3 NH per nm²", "note": "C₆H₄N₃* + H₂O → benzotriazole + OH*. One of its bonds parts where no saddle was located, so its saddle is that of another stage. In r²SCAN+rVV10 that rate is 10^-11.5 s⁻¹. The layer is crowded, in that its weakest molecule gains 0.5 eV less than a lone one in r²SCAN+rVV10. Any one molecule's loss can relieve that, so a fast loss may only thin the layer. ", "r²SCAN+rVV10": 2.54, "rev-vdW-DF2": 2.57, "optB88-vdW": 2.52, "HSE06-D3(BJ)": 2.69, "ωB97M-V": 2.56}, {"member": "bare Cu(111)", "note": "C₆H₄N₃* + H₂O → benzotriazole + OH*. In r²SCAN+rVV10 its products lie 1.27 eV above that top, which can matter more to its rate. In r²SCAN+rVV10 that rate is 10^-1.2 s⁻¹. Its cell is the wider one. The face has rearranged under the bound molecule, in that 1 of its Cu–N bonds parted. The binding includes that, and no barrier to it was searched for.", "r²SCAN+rVV10": 1.48, "rev-vdW-DF2": 1.42, "optB88-vdW": 1.64}], "agreement": {"margin": 0.05, "all methods": {"on_each_member's_sign": {"agree": 4, "disagree": 0}, "on_each_pair's_order": {"agree": 6, "disagree": 0}}, "rev-vdW-DF2 against r²SCAN+rVV10": {"on_each_member's_sign": {"agree": 4, "disagree": 0}, "on_each_pair's_order": {"agree": 6, "disagree": 0}, "mean_difference": 0.005, "mean_absolute_difference_as_percent_of_the_mean_size": 3.2, "mean_absolute_difference_in_changes_between_members_as_percent_of_their_mean_size": 9.4}, "optB88-vdW against r²SCAN+rVV10": {"on_each_member's_sign": {"agree": 4, "disagree": 0}, "on_each_pair's_order": {"agree": 6, "disagree": 0}, "mean_difference": 0.09, "mean_absolute_difference_as_percent_of_the_mean_size": 6.5, "mean_absolute_difference_in_changes_between_members_as_percent_of_their_mean_size": 11.0}, "HSE06-D3(BJ) against r²SCAN+rVV10": {"on_each_member's_sign": {"agree": 3, "disagree": 0}, "on_each_pair's_order": {"agree": 3, "disagree": 0}, "mean_difference": 0.11, "mean_absolute_difference_as_percent_of_the_mean_size": 7.0, "mean_absolute_difference_in_changes_between_members_as_percent_of_their_mean_size": 5.6}, "ωB97M-V against r²SCAN+rVV10": {"on_each_member's_sign": {"agree": 3, "disagree": 0}, "on_each_pair's_order": {"agree": 3, "disagree": 0}, "mean_difference": 0.0833, "mean_absolute_difference_as_percent_of_the_mean_size": 5.3, "mean_absolute_difference_in_changes_between_members_as_percent_of_their_mean_size": 8.0}}}]}